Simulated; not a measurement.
{"formula": "HAsTeO5", "space_group": "P2_1/c", "property": "effective masses", "method": {"name": "r²SCAN+rVV10 without spin–orbit coupling or phonons, as the bare bands' conductivity masses, averaged over each edge's carriers at 300 K", "program": "The DFT code and BoltzTraP2 26.3.1", "known_error": "We have no test on bands as narrow as its holes', whose masses depend strongly on the functional, and whose real carriers often hop as small polarons, while in our tests the electrons' masses of 12 semiconductors were 8% off HSE06's."}, "notes": ["A carrier's mass is the harmonic mean over directions.", "The distance to the next band is the least at one k-point, among the states within 0.1 eV of the edge.", "Spin–orbit coupling on its heavy atoms can change the masses markedly.", "Coordinates of k are in the reciprocal axes of the conventional cell.", "The remaining notes are on the crystal's structure and ground state.", "The gap in r²SCAN+rVV10 is typically 20 to 30% too narrow, by our tests."], "values": {"electron_mass_mₑ": 0.85, "electron_masses_by_direction_mₑ": {"along b": 0.38, "at 21° from a": 1.4, "at 9° from [101]": 6.1}, "electron_density_of_states_mass_mₑ": 1.6, "effective_density_of_conduction_states_at_300_K_per_cm3": 5.2e+19, "conduction_bottom_at": "zone-boundary point k = (0.5, 0, 0)", "distance_to_the_next_conduction_band_eV": 0.0, "hole_mass_mₑ": 6.1, "hole_masses_by_direction_mₑ": {"along b": 2.8, "normal to the ab plane": 11, "along a": 26}, "hole_density_of_states_mass_mₑ": 13, "effective_density_of_valence_states_at_300_K_per_cm3": 1.2e+21, "valence_top_at": "near k = (0.37, 0.37, 0.39)", "distance_to_the_next_valence_band_eV": 0.0}, "structure": {"cell": {"a": 7.259, "b": 5.995, "c": 9.368, "beta": 102.77}, "sites": [["H", "4e", 0.0668, 0.1684, 0.1715], ["As", "4e", 0.1988, 0.132, 0.4137], ["Te", "4e", 0.3776, 0.6246, 0.5895], ["O", "4e", 0.0205, 0.1292, 0.26], ["O", "4e", 0.1747, 0.148, 0.0203], ["O", "4e", 0.1865, 0.6052, 0.0055], ["O", "4e", 0.4058, 0.1451, 0.3553], ["O", "4e", 0.4188, 0.616, 0.3942]], "relaxed_in": "r²SCAN+rVV10", "starting_structure": "a calculated one from the Materials Project"}, "ground_state": {"method": "r²SCAN+rVV10", "program": "dft", "energy_above_hull_meV_per_atom": 6, "magnetic_order": "none"}, "notes_on_the_results": {"notes": ["The remaining notes are on the crystal's structure and ground state.", "The crystal lies 6 meV per atom above another structure of this formula, one from the Materials Project in space group P2_1/c too, whose strongest bonds, judged by their lengths, form layers."]}, "run_times": {"this_property": ["r²SCAN+rVV10 single point with band energies, 6 runs (32 atoms, 24 k-points): from 15 s (bands at 48 k-points) to 52 s (bands at 281 k-points) on 16 vCPUs (AMD EPYC), summing to 3.6 min.", "r²SCAN+rVV10 single point with band energies (32 atoms, 24 k-points, bands at 1 k-point): 15 s on 4 vCPUs (AMD EPYC).", "BoltzTraP2, band interpolation and Boltzmann transport (32 atoms, 6 bands, 765 irreducible k-points): 29 s on 4 vCPUs (AMD EPYC).", "Together these used 61 vCPU-minutes."]}}